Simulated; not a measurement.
{"formula": "NaAmBO3", "space_group": "C2/m", "property": "orbital make-up of the electronic states", "method": {"name": "r²SCAN, with Löwdin's projections of the states", "program": "our DFT code", "known_error": "In our tests on 61 crystals, our DFT code and VASP agreed within 0.05 eV on a centre and 1 point on a share nine times in ten, but another choice of orbitals often changes a share by 10 to 60% of itself, and typically moves a centre by 0.1 eV, or by 0.3 for an early metal's d and 0.7 for a metal's p."}, "notes": ["Our DFT code projects the states on free atoms' orbitals, made orthogonal by Löwdin's method, and our own script averages over energy, so counts and shares are approximate.", "A shell's centre is the mean energy of the middle 80% of its filled states, over all its element's atoms, and its marks are the means around their 10% and 90% points. Its count includes its share of the bonds, so a formally empty shell has one too.", "What a shell has below the lowest energy that is counted, as in the 2s bands of N, O and F, is left out, so its count can be short.", "Energies are from the Fermi level, and states are counted down to −12 eV. A shell may have gaps between its marks, so its centre is a mean and needn't be a level. Weight in a distant band can pull a mark far out, and the centre too.", "In reality the 5f states of Am are much changed by spin–orbit coupling and by correlation, which are left out, so their figures are only a rough guide.", "Densities of states are of both spins, and are converged to about 5%, except beside narrow peaks and in dips. Those at the Fermi level are averaged over about 0.1 eV, so beside a steep edge they take in its tail.", "The rest of the states lies in shells that aren't named, such as most elements' outer s, or in no orbital, as between the atoms. Most metals' empty p shells aren't projected on, so their neighbours' counts and shares take in part of that weight.", "The d shell of Am is wide enough to take in part of the neighbours' states, so its weight in the filled states and at the Fermi level can be too high.", "The remaining notes are on the crystal's structure and ground state.", "Nearly all the compounds of Am from which the hull is built are copies of like elements' compounds, so a missing competing phase is likelier than usual.", "A partly filled 5f shell has several states in r²SCAN, and a calculation can end in one that is up to 0.1 eV per atom above the lowest, with another gap and another ranking of the magnetic orders. In our tests against measurement, r²SCAN bound trivalent americium too weakly, by about 0.8 eV for each Am atom, and tetravalent by 0.4. So it can make americium divalent where it really isn't.", "The ground state's moments on americium are the spins alone, without the orbital moments that spin–orbit coupling brings. In trivalent americium, the usual kind, the orbital moment cancels the spin, so americium may really have no moment.", "r²SCAN can give a metal moments that are too large, or that the real one lacks, and can choose the wrong order."], "caution": "Some of these results are doubtful; see the notes after them.", "structure": {"cell": {"a": 9.208, "b": 5.416, "c": 6.023, "beta": 101.94}, "sites": [["Na", "2a", 0, 0, 0], ["Na", "2c", 0, 0, 0.5], ["Am", "4i", 0.3335, 0, 0.2641], ["B", "4i", 0.3334, 0, 0.7493], ["O", "4i", 0.2082, 0, 0.843], ["O", "8j", 0.1047, 0.2811, 0.3037]], "relaxed_in": "r²SCAN", "starting_structure": "a guess, made by putting other elements into another crystal's structure, with its cell estimated from like compounds, by learned potentials and a fit to DFT's volumes"}, "values": {"filled_shells": {"Am 6d": {"electrons_per_atom": 0.9, "centre_eV": -6.5, "lower_mark_eV": -8.9, "upper_mark_eV": -3.3}, "Am 5f": {"electrons_per_atom": 6.9, "centre_eV": -0.45, "lower_mark_eV": -0.7, "upper_mark_eV": -0.2}, "B 2p": {"electrons_per_atom": 1.1, "centre_eV": -8.17, "lower_mark_eV": -8.7, "upper_mark_eV": -7.4}, "O 2p": {"electrons_per_atom": 4.9, "centre_eV": -6.5, "lower_mark_eV": -9.1, "upper_mark_eV": -4.8}}, "states_at_the_fermi_level_per_eV_per_atom": 0.064, "mean_states_per_eV_per_atom_in_ranges_from_the_fermi_level": {"−1.5 to 0 eV": 0.78, "−0.3 to 0 eV": 0.7, "0 to 0.3 eV": 0.019, "0 to 1.5 eV": 0.074}, "shares_at_the_fermi_level_percent": {"Am 5f": 88, "O 2p": 6, "Am 6d": 2, "the rest": 3}, "states_at_the_fermi_level_per_eV_per_atom_of_its_element": {"Am 6d": 0.009, "Am 5f": 0.34, "B 2p": 0.001, "O 2p": 0.008}}, "ground_state": {"method": "r²SCAN", "program": "our DFT code", "energy_above_hull_meV_per_atom": 34, "magnetic_order": "ferromagnetic", "kind_of_order_is_decided_in_this_method": false}, "notes_on_the_results": {"notes": ["Averaged over about 0.1 eV, the curve that gives the ranges' means has 0.161 at its own Fermi level, so the figures at the Fermi level depend much on how the states are smeared and sampled.", "Within 1.5 eV of the Fermi level the density of states, per eV and atom and averaged over about 0.1 eV, is highest (2.93) at −0.45 eV. It stays above half of that from −0.62 to −0.28 eV. Unaveraged, it is under 0.002, as in a gap or a very light band, from about −4.30 to −0.75 eV.", "The remaining notes are on the crystal's structure and ground state.", "The magnetic order is undecided, since the lowest states are too close to rank with confidence.", "r²SCAN puts the filled 5f levels of americium too high and the empty ones too low, which can close a gap, and then makes its magnetic order unreliable. Such salts are usually insulators, so the real crystal may well have a gap.", "Spin–orbit coupling takes the ground state's density of states at the Fermi level from 0.06 to 0.23 per eV per atom."]}, "run_times": {"this_property": ["Our DFT code, r²SCAN single point with density of states (12 atoms, 384 k-points, 2,156-point k-mesh for the density of states, spin-polarised): 89 s on 16 vCPUs (Intel Xeon)."]}}